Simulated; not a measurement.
{"formula": "Ni2RhB", "space_group": "Cmcm", "property": "magnetic moments under pressure", "method": {"name": "r²SCAN, from cells of slightly less and more volume with the shape and atoms relaxed, at 0 K", "program": "dft", "known_error": "In our tests of r²SCAN on three strongly magnetic metals, the net moment's fall with pressure was within 12% of the measured one in two of them, but three times too small in YFe₂, and in 29 crystals whose d ln m/d ln V was 1 or more, another meta-GGA found no magnetic order in half, and typically differed by a factor of two in the rest."}, "caution": "The crystal's structure or ground state is in some doubt; see the notes after the results.", "values": {"log_moment_slope_with_log_volume": 2.02, "hydrostatic_bulk_modulus_GPa": 250}, "structure": {"cell": {"a": 2.847, "b": 8.268, "c": 6.832}, "sites": [["Ni", "8f", 0, 0.1424, 0.0666], ["Rh", "4c", 0, 0.4258, 0.25], ["B", "4c", 0, 0.7297, 0.25]], "relaxed_in": "r²SCAN", "starting_structure": "a calculated one, made by putting other elements into a structure from the Materials Project or the Crystallography Open Database and relaxing it with the learned potential PET-OMat"}, "ground_state": {"method": "r²SCAN", "program": "dft", "energy_above_hull_meV_per_atom": 16, "magnetic_order": "ferromagnetic", "kind_of_order_is_decided_in_this_method": false}, "notes_on_the_results": {"notes": ["With 2% less and more volume (steps of 0.02 in ln V), and the shape and atoms relaxed, in the same magnetic order, the pressure changes by +5.27 and −4.74 GPa, which is a bulk modulus of 250 GPa. Each 1% of volume changes a by 0.22%, b by 0.34% and c by 0.44%.", "The integral of the spin density's size, which is 0.17 μB per atom, changes by −4.35% when squeezed and by +3.75% when stretched, so d ln m/d ln V is 2.02. The net moment changes by −0.022 and +0.018 μB per formula unit.", "The remaining notes are on the crystal's structure and ground state.", "The magnetic order is undecided, since the lowest states are too close to rank with confidence. DFT often gives a metal weak moments that the real one lacks, so this one's may not be real."]}, "run_times": {"this_property": ["r²SCAN relaxation in a fixed cell, 6 runs (8 atoms, 1,080 k-points, spin-polarised): from 17 s (1 step) to 30 s (4 steps) on 16 vCPUs (AMD EPYC), summing to 2.6 min."]}}